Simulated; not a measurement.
{"formula": "Ag2ZnSiO4", "space_group": "I-4", "property": "second-order optical susceptibility", "method": {"name": "r²SCAN perturbation theory to third order, for the electrons at low frequency with the ions held", "program": "The DFT code, with our own scripts for the figures over directions", "known_error": "In our tests on CdTe, ZnGeP₂, GaAs and ZnO, whose gaps in r²SCAN are under 1.5 eV, the largest entries were 1.2, 1.2, 1.35 and 3.2 times those measured with infrared light (ZnO's by Zu et al., arXiv:2304.14532), and a smaller entry was far rougher."}, "notes": ["The response has local fields but no excitons, and keeps r²SCAN's own gap, which is about 0.9 eV on its k-mesh, though a mesh can miss the band edges.", "d is half of χ⁽²⁾, in Voigt's notation with x, y and z along a, b and c. Symmetry, and Kleinman's at low frequency, gives the entries that aren't listed, and all change sign in the inverted crystal.", "A powder's d is Kurtz and Perry's root mean square over orientations, which ignores phase matching. The largest d is a size, without its sign.", "Miller's ratio is the powder's d over the cube of the mean linear susceptibility.", "r²SCAN can make the gap of an oxide of Zn far too narrow and the electrons' response too large, as in our tests it made ZnO's d₃₃ three times what Zu et al. (arXiv:2304.14532) measured.", "The remaining notes are on the crystal's structure and ground state.", "r²SCAN puts Cu's and Ag's filled d levels too high, so such a compound's gap is typically 0.8 to 1.5 eV too narrow, and can close."], "structure": {"cell": {"a": 4.996, "c": 8.272}, "sites": [["Ag", "2a", 0, 0, 0], ["Ag", "2c", 0, 0.5, 0.25], ["Zn", "2b", 0, 0, 0.5], ["Si", "2d", 0, 0.5, 0.75], ["O", "8g", 0.1519, 0.2773, 0.6376]], "relaxed_in": "r²SCAN", "starting_structure": "a calculated one from the Alexandria database"}, "values": {"powder_d_pm_per_V": 14.1, "largest_d_with_pump_and_harmonic_polarised_alike_pm_per_V": 19.3, "light_polarised_for_that_d": "at θ = 55° from z and φ = 45° from x", "d_pm_per_V": {"d14": -16.7, "d31": -0.29}, "refractive_indices_for_light_polarised": {"across c": 2.035, "along c": 1.993}, "miller_ratio_pm_per_V": 0.482}, "ground_state": {"method": "r²SCAN", "program": "dft", "energy_above_hull_meV_per_atom": 14, "magnetic_order": "none"}, "run_times": {"this_property": ["r²SCAN DFPT Raman tensors and χ⁽²⁾ with their ground state (8 atoms, 5×5×5 k-mesh, 7×7×7 k-mesh for the density and further k-points of its own for the field's response): 1.9 min on 16 vCPUs (AMD EPYC)."]}}